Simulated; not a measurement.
{"formula": "FeIn2TeSe3", "space_group": "P1", "property": "magnetic ground state among collinear orders", "method": {"name": "r²SCAN+rVV10", "program": "dft", "known_error": "On insulators without a U in our tests, it told rightly whether a magnet has a net moment or is an antiferromagnet in 124 of 135, missed measured ordered moments by 0.4 μB on average, and gave an order to 9 of 22 that really have none. Its competing phases and elements may have used any of our builds. Put on one zero, their energies agreed within 0.13 meV per atom in nine of ten, but about one magnetic run in fifty ended in another state."}, "notes": ["The moments are spins alone, and a site's is that within a sphere whose radius is about 0.4 of its atom's shortest bond.", "A label such as Se3 counts that element's sites, in the structure's order.", "The values with spin–orbit coupling rest on a further run, with no atom moved and the spins started along c. All the others leave it out.", "Without a U, the gap in r²SCAN+rVV10 of a compound with moments on an open d shell can be several times too narrow."], "caution": "Some of these results are doubtful; see the notes after them.", "structure": {"cell": {"a": 5.847, "b": 5.906, "c": 7.069, "alpha": 113.87, "beta": 113.42, "gamma": 90.78}, "sites": [["Fe", "1a", 0, 0, 0], ["In", "1a", 0.5098, 0.477, 0.9864], ["In", "1a", 0.7405, 0.2202, 0.4761], ["Te", "1a", 0.1338, 0.6439, 0.7159], ["Se", "1a", 0.3543, 0.3721, 0.2472], ["Se", "1a", 0.6225, 0.0757, 0.7346], ["Se", "1a", 0.9102, 0.8516, 0.2459]], "relaxed_in": "r²SCAN+rVV10", "starting_structure": "a calculated one from the Open Quantum Materials Database"}, "values": {"magnetic_order": "antiferromagnetic", "kind_of_order_is_decided_in_this_method": true, "net_moment_μB_per_formula_unit": 0.0, "site_moments_μB": {"Fe": [3.32, -3.32], "Te": [0.03, -0.03], "Se3": [0.04, -0.04]}, "with_spin_orbit": {"sizes_of_spin_moments_μB": {"Fe": 3.32}}, "without_it_on_the_same_k_points": {"sizes_of_spin_moments_μB": {"Fe": 3.32}}, "list_of_orders": [{"order": "the ground state's order (spins opposed in none of the Fe–Fe pairs at 5.85 Å, all at 5.91 Å and all at 7.07 Å)", "energy_meV_per_magnetic_atom": -10.6}, {"order": "spins opposed in none of the Fe–Fe pairs at 5.85 Å, all at 5.91 Å and none at 7.07 Å", "energy_meV_per_magnetic_atom": -9.4}, {"order": "spins opposed in all of the Fe–Fe pairs at 5.85 Å, none at 5.91 Å and none at 7.07 Å", "energy_meV_per_magnetic_atom": -8.0}, {"order": "spins opposed in all of the Fe–Fe pairs at 5.85 Å, all at 5.91 Å and none at 7.07 Å", "energy_meV_per_magnetic_atom": -7.3}, {"order": "parallel spins", "energy_meV_per_magnetic_atom": 0}]}, "ground_state": {"method": "r²SCAN+rVV10", "program": "dft", "energy_above_hull_meV_per_atom": 36}, "notes_on_the_results": {"notes": ["By their coarse meshes of k-points, the list's energies can be several meV off.", "Spins are parallel out to 5.85 Å, and opposed in all of the Fe–Fe pairs at 5.91 Å and in all at 7.07 Å. The spins form alternating (0 1 −1) layers, 5.2 Å apart.", "This is the lowest state found from nine collinear starts. The list's distances and energies, per Fe, are from rougher runs with fewer k-points, on the structure relaxed from parallel spins. With the full k-points, and relaxed only where that promised a gain, this state lies 10.3 meV per Fe below parallel spins. Relaxing this order promised next to no gain, so its structure is the one to which the parallel start relaxed. The list leaves out further states, from −7.3 up."]}}